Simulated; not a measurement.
{"formula": "Zr6AgTe2", "space_group": "P-62m", "property": "electric field gradients and quadrupole couplings", "method": {"name": "r²SCAN", "program": "dft", "known_error": "In our tests on 74 crystals, 83 quadrupole couplings of various elements lay typically 10% from the measured ones, and within 25% four times in five, though small ones can be far off."}, "notes": ["The gradients are for atoms at rest. Vzz is the tensor's principal value of largest size. A coupling is the size of eQVzz/h, for the isotope's tabulated quadrupole moment Q (Stone, IAEA, INDC(NDS)-0833, 2021). A site's number counts its element's sites in the structure's order.", "Spin–orbit coupling is left out, which can move the gradients at and beside Te. In our tests it moved some heavy elements' by next to nothing, and Bi's in Bi₂Se₃ by over half."], "caution": "Some of these results are doubtful; see the notes after them.", "structure": {"cell": {"a": 7.731, "c": 3.873}, "sites": [["Zr", "3f", 0.4127, 0, 0], ["Zr", "3g", 0.7488, 0, 0.5], ["Ag", "1a", 0, 0, 0], ["Te", "2d", "1/3", "2/3", 0.5]], "relaxed_in": "r²SCAN", "starting_structure": "a calculated one from the Open Quantum Materials Database"}, "values": {"sites": {"Zr1": {"Vzz_1e21_V_per_m2": -9.74, "asymmetry": 0.47, "Vzz_axis": "at right angles to c (towards a neighbouring Ag)", "isotope": "91Zr", "quadrupole_coupling_size_MHz": 41.5, "highest_NQR_line_MHz": 12.0}, "Zr2": {"Vzz_1e21_V_per_m2": 4.24, "asymmetry": 0.84, "Vzz_axis": "at right angles to c", "isotope": "91Zr", "quadrupole_coupling_size_MHz": 18.0, "highest_NQR_line_MHz": 4.9}, "Ag": {"Vzz_1e21_V_per_m2": -1.86, "asymmetry": 0.0}, "Te": {"Vzz_1e21_V_per_m2": -1.16, "asymmetry": 0.0}}}, "ground_state": {"method": "r²SCAN", "program": "dft", "energy_above_hull_meV_per_atom": 38, "magnetic_order": "none"}, "notes_on_the_results": {"notes": ["At Ag and Te, a coarser mesh of k-points may change the gradient by up to a quarter, or by 0.04 × 10²¹ V/m² where it is small.", "Where the asymmetry is near 1, Vzz's sign and axis say little."]}, "run_times": {"this_property": ["r²SCAN single point with electric field gradients (9 atoms, 2,541 k-points): 25 s on 16 vCPUs (AMD EPYC).", "r²SCAN single point with electric field gradients (9 atoms, 1,377 k-points): 44 s on 4 vCPUs (AMD EPYC).", "Together these used 9.6 vCPU-minutes."]}}